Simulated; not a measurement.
{"formula": "CaLaCuTe3", "space_group": "Cmcm", "property": "orbital make-up of the electronic states", "method": {"name": "r²SCAN+rVV10, with Löwdin's projections of the states", "program": "our DFT code", "known_error": "In our tests on 61 crystals, our DFT code and VASP agreed within 0.05 eV on a centre and 1 point on a share nine times in ten, but another choice of orbitals often changes a share by 10 to 60% of itself, and typically moves a centre by 0.1 eV, or by 0.3 for an early metal's d and 0.7 for a metal's p."}, "notes": ["Our DFT code projects the states on free atoms' orbitals, made orthogonal by Löwdin's method, and our own script averages over energy, so counts and shares are approximate.", "A shell's centre is the mean energy of the middle 80% of its filled states, over all its element's atoms, and its marks are the means around their 10% and 90% points. Its count includes its share of the bonds, so a formally empty shell has one too.", "Energies are from the valence-band top, and states are counted down to −12 eV, or −17 for La 5d, Te 5s and Te 5p. A shell may have gaps between its marks, so its centre is a mean and needn't be a level. Weight in a distant band can pull a mark far out, and the centre too.", "The shares of the highest filled and the lowest empty state are means over any states that are degenerate with them. Those within 0.3 eV can differ, since a flatter band nearby can outweigh that state.", "The rest of the states lies in shells that aren't named, such as most elements' outer s, or in no orbital, as between the atoms. Most metals' empty p shells aren't projected on, so their neighbours' counts and shares take in part of that weight.", "The empty d shell of Ca is projected on for the shares, and not for the counts.", "The d shells of Ca and La are wide enough to take in part of the neighbours' states, so their weight in the filled states can be too high.", "The f shell of La is empty in the free atom, so its count is mixed in from other states, and its weight in the filled states depends much on the projection.", "These states are calculated without spin–orbit coupling, which would split Te 5p.", "The remaining notes are on the crystal's structure and ground state.", "r²SCAN+rVV10 puts Cu's and Ag's filled d levels too high, so such a compound's gap is typically 0.6 to 1.1 eV too narrow, and can close.", "With spin–orbit coupling a gap in r²SCAN+rVV10 is usually too narrow, so it needn't be nearer the real one than the gap without."], "values": {"filled_shells": {"La 5d": {"electrons_per_atom": 2.0, "centre_eV": null, "lower_mark_eV": null, "upper_mark_eV": -0.9}, "La 4f": {"electrons_per_atom": 0.2, "centre_eV": -1.34, "lower_mark_eV": -4.0, "upper_mark_eV": -0.3}, "Cu 3d": {"electrons_per_atom": 9.8, "centre_eV": -2.05, "lower_mark_eV": -3.1, "upper_mark_eV": -0.9}, "Te 5s": {"electrons_per_atom": 1.7, "centre_eV": -10.77, "lower_mark_eV": -11.2, "upper_mark_eV": -9.2}, "Te 5p": {"electrons_per_atom": 4.8, "centre_eV": -2.37, "lower_mark_eV": -3.9, "upper_mark_eV": -0.7}}, "shares_within_0.3_eV_of_the_valence_band_top_percent": {"Te 5p": 62, "Cu 3d": 23, "La 4f": 5, "La 5d": 4, "Ca 3d": 3, "the rest": 2}, "shares_within_0.3_eV_of_the_conduction_band_bottom_percent": {"La 5d": 63, "Ca 3d": 17, "Te 5p": 8, "Cu 3d": 3, "La 4f": 2, "the rest": 6}, "shares_of_the_highest_filled_state_percent": {"Te 5p": 66, "Cu 3d": 19, "La 4f": 9, "Ca 3d": 2, "the rest": 3}, "shares_of_the_lowest_empty_state_percent": {"La 5d": 64, "Ca 3d": 18, "Te 5p": 8, "Cu 3d": 5, "the rest": 5}}, "structure": {"cell": {"a": 4.329, "b": 14.123, "c": 11.857}, "sites": [["Ca", "4c", 0, 0.243, 0.25], ["La", "4a", 0, 0, 0], ["Cu", "4c", 0, 0.5274, 0.25], ["Te", "4c", 0, 0.9144, 0.25], ["Te", "8f", 0, 0.3509, 0.5824]], "relaxed_in": "r²SCAN+rVV10", "starting_structure": "a calculated one from the Open Quantum Materials Database"}, "ground_state": {"method": "r²SCAN+rVV10", "program": "our DFT code", "energy_above_hull_meV_per_atom": 75, "magnetic_order": "none"}, "notes_on_the_results": {"notes": ["Part of La 5d lies far down, among the s bands, which pull its lower mark down to −9.3 eV, and can pull its centre too, which comes out at −2.93 eV, so neither is given as a value."]}, "run_times": {"this_property": ["Our DFT code, r²SCAN+rVV10 single point with density of states, 2 runs (12 atoms, 108 k-points, 980-point k-mesh for the density of states): 76 to 83 s each on 16 vCPUs (Intel Xeon).", "Of these, the runs added for the analysis of the shells (methods run: r²SCAN+rVV10) used 22 vCPU-minutes.", "Of these, the runs added for the analysis of the band edges (methods run: r²SCAN+rVV10) used 20 vCPU-minutes.", "A calculation may also rest on runs that weren't added for it."]}}